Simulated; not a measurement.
{"formula": "ScMnFe4", "space_group": "F-43m", "property": "magnetic moments under pressure", "method": {"name": "r²SCAN, from cells of slightly less and more volume with the shape and atoms relaxed, at 0 K", "program": "dft", "known_error": "In our tests of r²SCAN on three strongly magnetic metals, the net moment's fall with pressure was within 12% of the measured one in two of them, but three times too small in YFe₂, and in 29 crystals whose d ln m/d ln V was 1 or more, another meta-GGA found no magnetic order in half, and typically differed by a factor of two in the rest."}, "notes": ["The remaining notes are on the crystal's structure and ground state.", "r²SCAN puts the magnetic metals Cr, Fe and Co too low in energy beside many of their compounds, so one that has been made can seem unstable, most of all where that element is among its competing phases.", "r²SCAN can give a metal moments that are too large, or that the real one lacks, and can choose the wrong order."], "values": {"log_moment_slope_with_log_volume": 0.76, "hydrostatic_bulk_modulus_GPa": 111}, "structure": {"cell": {"a": 6.95}, "sites": [["Sc", "4a", 0, 0, 0], ["Mn", "4c", 0.25, 0.25, 0.25], ["Fe", "16e", 0.6249, 0.6249, 0.6249]], "relaxed_in": "r²SCAN", "starting_structure": "a calculated one from the Alexandria database"}, "ground_state": {"method": "r²SCAN", "program": "dft", "energy_above_hull_meV_per_atom": 71, "magnetic_order": "ferrimagnetic"}, "notes_on_the_results": {"notes": ["With 2% less and more volume (steps of 0.02 in ln V), and the shape and atoms relaxed, in the same magnetic order, the pressure changes by +2.18 and −2.25 GPa, which is a bulk modulus of 111 GPa.", "The integral of the spin density's size, which is 2.65 μB per atom, changes by −1.67% when squeezed and by +1.35% when stretched, so d ln m/d ln V is 0.76. The net moment changes by −0.207 and +0.132 μB per formula unit."]}, "run_times": {"this_property": ["r²SCAN relaxation in a fixed cell, 3 runs (6 atoms, 1,024 k-points, spin-polarised): from 5 s (1 step) to 18 s (3 steps) on 16 vCPUs, summing to 36 s."]}}